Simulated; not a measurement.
{"formula": "AuRhSe2", "space_group": "R-3m", "property": "orbital make-up of the electronic states", "method": {"name": "r²SCAN, with Löwdin's projections of the states", "program": "our DFT code", "known_error": "In our tests on 61 crystals, our DFT code and VASP agreed within 0.05 eV on a centre and 1 point on a share nine times in ten, but another choice of orbitals often changes a share by 10 to 60% of itself, and typically moves a centre by 0.1 eV, or by 0.3 for an early metal's d and 0.7 for a metal's p."}, "notes": ["Our DFT code projects the states on free atoms' orbitals, made orthogonal by Löwdin's method, and our own script averages over energy, so counts and shares are approximate.", "A shell's centre is the mean energy of the middle 80% of its filled states, over all its element's atoms, and its marks are the means around their 10% and 90% points. Its count includes its share of the bonds, so a formally empty shell has one too.", "Energies are from the valence-band top, and states are counted down to −12 eV, or −17 for Se 4p. A shell may have gaps between its marks, so its centre is a mean and needn't be a level. Weight in a distant band can pull a mark far out, and the centre too.", "The shares of the highest filled and the lowest empty state are means over any states that are degenerate with them. Those within 0.3 eV can differ, since a flatter band nearby can outweigh that state.", "The rest of the states lies in shells that aren't named, such as most elements' outer s, or in no orbital, as between the atoms. Most metals' empty p shells aren't projected on, so their neighbours' counts and shares take in part of that weight.", "These states are calculated without spin–orbit coupling, which would split Au 5d and Se 4p, and could mix or swap the make-up of the band edges.", "The remaining notes are on the crystal's structure and ground state.", "With spin–orbit coupling a gap in r²SCAN is usually too narrow, so it needn't be nearer the real one than the gap without."], "caution": "The crystal's structure or ground state is in some doubt; see the notes after the results.", "structure": {"cell": {"a": 3.721, "c": 21.993}, "sites": [["Au", "3a", 0, 0, 0], ["Rh", "3b", 0, 0, 0.5], ["Se", "6c", 0, 0, 0.11]], "relaxed_in": "r²SCAN", "starting_structure": "a calculated one from the Alexandria database"}, "values": {"filled_shells": {"Au 5d": {"electrons_per_atom": 9.6, "centre_eV": -3.24, "lower_mark_eV": -4.9, "upper_mark_eV": -2.1}, "Rh 4d": {"electrons_per_atom": 8.0, "centre_eV": -2.63, "lower_mark_eV": -5.2, "upper_mark_eV": -1.0}, "Se 4p": {"electrons_per_atom": 4.4, "centre_eV": -3.76, "lower_mark_eV": -6.2, "upper_mark_eV": -0.9}}, "shares_within_0.3_eV_of_the_valence_band_top_percent": {"Se 4p": 70, "Rh 4d": 19, "Au 5d": 8, "the rest": 2}, "shares_within_0.3_eV_of_the_conduction_band_bottom_percent": {"Rh 4d": 49, "Se 4p": 19, "Au 5d": 4, "the rest": 28}, "shares_of_the_highest_filled_state_percent": {"Se 4p": 78, "Au 5d": 11, "Rh 4d": 10, "the rest": 2}, "shares_of_the_lowest_empty_state_percent": {"Rh 4d": 53, "Se 4p": 13, "Au 5d": 4, "the rest": 30}}, "ground_state": {"method": "r²SCAN", "program": "our DFT code", "energy_above_hull_meV_per_atom": 15, "magnetic_order": "none"}, "notes_on_the_results": {"notes": ["The remaining notes are on the crystal's structure and ground state.", "In r²SCAN, a gap as narrow as this crystal's is often half the real one, or less."]}, "run_times": {"this_property": ["Our DFT code, r²SCAN single point with density of states (4 atoms, 9×9×9 k-mesh, 17×17×17 k-mesh for the density of states): 10 s on 16 vCPUs (AMD EPYC)."]}}